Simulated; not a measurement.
{"material": "amorphous Si₀.₉Al₀.₁O₁.₉₅ on 4H-SiC", "family": "amorphous insulators on GaN and silicon carbide", "design": {"channel": "4H-SiC", "host": "Si", "guest": "Al", "share": 0.1, "nitrogen": 0}, "what": "one cell of amorphous Si₀.₉Al₀.₁O₁.₉₅", "formula": "Al4O78Si36", "method": "Quenched from the melt with the learned potential PET-MAD, which also gave the vibrations, and relaxed with its cell in r²SCAN (our DFT code). The gap with vibrations is from one snapshot, so its difference from the gap at rest is noisy. A gap is at Γ. It passes over one filled level for every 20 anions, and up to as many empty ones that are spread over fewer than ten atoms. The optical permittivity is from r²SCAN in VASP.", "check_against_measurements": {"summary": "Barriers for holes were compared with 18 photoemission values from three groups, mostly of simple oxides on GaN. A change of insulator within one group's values was 0.63 eV off, against 1.03 eV for predicting no change, but among the metal oxides alone it was hardly better than predicting no change. Barriers for electrons failed the same check (1.6 eV off, no better than no change), and oxynitrides, the interface's own dipole and the other properties are unchecked.", "properties": {"barrier for holes": {"bar": "missed, with an error in a change of 0.63 eV, where 0.5 was allowed and predicting no change gives 1.03", "least_change_taken_as_resolved": "0.65 eV"}}, "failed": {"barrier for electrons": "an error in a change of 1.63 eV, against a bar of 0.50 and 1.60 for predicting no change"}}, "known_limit": "Against 12 measured cases on GaN and SiC, ten of this method's conduction edges were within about 0.8 eV, as often high as low. MgO's was about 3 eV too low, and that of an oxide of Al and Ti 1.5 eV too high. So a change in the barrier for electrons between insulators was no better than predicting none.", "caveats": ["By our own rule, a cell is partly crystallised if its cations' strongest Bragg peak is over half a perfect crystal's. Glassy ones have 0.15 to 0.4 of it, and some lie between.", "The hybrid's gaps of these glasses can miss those of real films by about 2 eV either way. Silica's is 9.9 eV against a measured 8.9 (Afanas'ev and Stesmans, 2000), and MgO's barriers on GaN are 2.3 eV for holes and 0.1 for electrons, against a measured 1.2 and 2.8 (Supardan and colleagues, 2019)."], "quench_ps": 13.8, "partly_crystallised": false, "density_g_cm3": 2.26, "optical_permittivity_zz": 2.158, "gap_ev": {"r2scan": 5.411, "hse06": 6.537, "dielectric_dependent_pbe0": 9.549, "dielectric_dependent_pbe0_with_vibrations": 9.176}, "cations": {"Al": {"anions_around": 4.25, "median_bond_angstrom": 1.764}, "Si": {"anions_around": 4.028, "median_bond_angstrom": 1.618}}, "largest_force_left_ev_angstrom": 0.017, "structure_from_learned_potential": {"lattice_angstrom": [[11.996, 0.0, 0.0], [0.0, 11.996, 0.0], [0.0, 0.0, 11.996]], "sites_fractional": [["O", 0.8943, 0.8304, 0.9916], ["O", 0.3084, 0.0173, 0.0833], ["O", 0.4651, 0.2391, 0.8858], ["O", 0.2418, 0.6738, 0.4816], ["O", 0.9047, 0.0997, 0.3207], ["O", 0.4471, 0.407, 0.0243], ["O", 0.7464, 0.651, 0.0314], ["Si", 0.1387, 0.2584, 0.7454], ["O", 0.5644, 0.9141, 0.6361], ["O", 0.4535, 0.0109, 0.4771], ["O", 0.3358, 0.496, 0.6903], ["O", 0.4249, 0.8404, 0.7772], ["O", 0.5365, 0.4412, 0.6064], ["O", 0.3416, 0.7348, 0.0544], ["Si", 0.4777, 0.7347, 0.0529], ["O", 0.5171, 0.6584, 0.1571], ["Si", 0.439, 0.7113, 0.8138], ["Si", 0.2539, 0.7396, 0.9516], ["O", 0.0949, 0.1615, 0.4217], ["O", 0.1461, 0.6593, 0.9728], ["O", 0.232, 0.9464, 0.4465], ["Si", 0.2134, 0.4582, 0.6527], ["Si", 0.4284, 0.3552, 0.1474], ["Si", 0.8829, 0.5738, 0.7658], ["Si", 0.6194, 0.1645, 0.1485], ["O", 0.7225, 0.945, 0.9795], ["Si", 0.5904, 0.9641, 0.9906], ["O", 0.9873, 0.9804, 0.4961], ["O", 0.5618, 0.9826, 0.8591], ["Si", 0.8518, 0.9594, 0.0085], ["Si", 0.0038, 0.3516, 0.0661], ["Si", 0.0517, 0.5697, 0.9447], ["O", 0.8058, 0.5288, 0.4442], ["O", 0.9222, 0.0411, 0.9267], ["O", 0.8348, 0.6863, 0.8279], ["O", 0.2997, 0.3193, 0.1414], ["Al", 0.1753, 0.8657, 0.3321], ["O", 0.2255, 0.3751, 0.5507], ["O", 0.9414, 0.6175, 0.0162], ["O", 0.6445, 0.3739, 0.9627], ["Si", 0.9567, 0.279, 0.5829], ["O", 0.8995, 0.1795, 0.5165], ["Si", 0.786, 0.3395, 0.7699], ["O", 0.0072, 0.5643, 0.8192], ["O", 0.7291, 0.2245, 0.0918], ["Al", 0.197, 0.2584, 0.4683], ["O", 0.0237, 0.5952, 0.4588], ["O", 0.0482, 0.2036, 0.8276], ["O", 0.8909, 0.5733, 0.6338], ["Si", 0.497, 0.9483, 0.7479], ["Si", 0.1905, 0.2898, 0.2172], ["Si", 0.758, 0.3123, 0.9982], ["Al", 0.829, 0.5471, 0.0936], ["O", 0.7431, 0.7107, 0.3329], ["O", 0.9888, 0.2252, 0.0278], ["O", 0.4443, 0.4569, 0.2321], ["O", 0.7873, 0.9176, 0.3078], ["Si", 0.4664, 0.506, 0.7029], ["O", 0.4263, 0.7965, 0.4931], ["O", 0.135, 0.0625, 0.9628], ["Si", 0.9866, 0.8456, 0.4827], ["Si", 0.8085, 0.0366, 0.2528], ["O", 0.0579, 0.7739, 0.5772], ["O", 0.5671, 0.0757, 0.0616], ["O", 0.6255, 0.5355, 0.3092], ["O", 0.9655, 0.3947, 0.5148], ["Si", 0.3221, 0.0382, 0.4224], ["Si", 0.3854, 0.1679, 0.7962], ["O", 0.5123, 0.6926, 0.9269], ["O", 0.4358, 0.0646, 0.7026], ["O", 0.8307, 0.5356, 0.2319], ["O", 0.6676, 0.3064, 0.716], ["O", 0.6858, 0.0999, 0.248], ["Si", 0.5618, 0.3098, 0.631], ["O", 0.2591, 0.2023, 0.7578], ["Si", 0.5036, 0.5729, 0.2642], ["O", 0.1537, 0.3915, 0.7577], ["Si", 0.2379, 0.0485, 0.1944], ["O", 0.2233, 0.319, 0.3402], ["O", 0.4318, 0.6258, 0.3642], ["Si", 0.5139, 0.3624, 0.9187], ["O", 0.2276, 0.8708, 0.9305], ["O", 0.886, 0.3071, 0.6913], ["O", 0.081, 0.2362, 0.6231], ["O", 0.0727, 0.3556, 0.1801], ["O", 0.8078, 0.2668, 0.883], ["Si", 0.7547, 0.8261, 0.3984], ["O", 0.5292, 0.8613, 0.0536], ["O", 0.5692, 0.2218, 0.5302], ["Si", 0.2556, 0.0017, 0.9609], ["O", 0.344, 0.0615, 0.8797], ["Si", 0.119, 0.6581, 0.5358], ["O", 0.1523, 0.9515, 0.2202], ["O", 0.6325, 0.8633, 0.4435], ["O", 0.5039, 0.4492, 0.8191], ["O", 0.8604, 0.3987, 0.0544], ["O", 0.8609, 0.0116, 0.1307], ["O", 0.0653, 0.4434, 0.9885], ["O", 0.4931, 0.6383, 0.7144], ["Si", 0.9774, 0.101, 0.4356], ["Si", 0.0236, 0.1302, 0.9366], ["Si", 0.3469, 0.7207, 0.409], ["Si", 0.8438, 0.7106, 0.9607], ["O", 0.8531, 0.8124, 0.4902], ["Al", 0.449, 0.1452, 0.5683], ["O", 0.4434, 0.2557, 0.6828], ["O", 0.2939, 0.785, 0.306], ["O", 0.315, 0.1559, 0.4976], ["O", 0.8007, 0.4711, 0.8028], ["O", 0.3108, 0.6805, 0.8437], ["O", 0.5218, 0.2558, 0.1734], ["Si", 0.9226, 0.5232, 0.5108], ["Si", 0.7514, 0.5773, 0.3309], ["O", 0.1667, 0.1621, 0.1826], ["O", 0.1406, 0.5707, 0.6366], ["Si", 0.5204, 0.8894, 0.51], ["O", 0.3337, 0.0674, 0.292], ["O", 0.0465, 0.8116, 0.3683]]}, "structure_after_r2scan": {"lattice_angstrom": [[11.727, -0.039, -0.367], [-0.039, 11.812, -0.096], [-0.367, -0.096, 12.57]], "sites_fractional": [["O", 0.8982, 0.8265, 0.9821], ["O", 0.3188, 0.0335, 0.0866], ["O", 0.4697, 0.2418, 0.8811], ["O", 0.2547, 0.6514, 0.4738], ["O", 0.9111, 0.0935, 0.3124], ["O", 0.4406, 0.4032, 0.0176], ["O", 0.7421, 0.6553, 0.025], ["Si", 0.1221, 0.2525, 0.7481], ["O", 0.5543, 0.9048, 0.645], ["O", 0.4532, 0.0093, 0.4874], ["O", 0.3274, 0.4695, 0.7124], ["O", 0.4057, 0.8393, 0.7765], ["O", 0.5276, 0.442, 0.6258], ["O", 0.3463, 0.7381, 0.0572], ["Si", 0.4841, 0.7368, 0.0512], ["O", 0.5279, 0.6611, 0.1525], ["Si", 0.4228, 0.7121, 0.8204], ["Si", 0.2507, 0.7468, 0.9599], ["O", 0.0916, 0.1807, 0.4209], ["O", 0.1412, 0.67, 0.9852], ["O", 0.2322, 0.9483, 0.428], ["Si", 0.2026, 0.452, 0.6555], ["Si", 0.4316, 0.3541, 0.1361], ["Si", 0.8858, 0.5766, 0.7599], ["Si", 0.628, 0.166, 0.1342], ["O", 0.725, 0.9463, 0.9766], ["Si", 0.5913, 0.9654, 0.9834], ["O", 0.0018, 0.9869, 0.4863], ["O", 0.5589, 0.9744, 0.8562], ["Si", 0.8572, 0.9546, 0.0117], ["Si", 0.0117, 0.3614, 0.0676], ["Si", 0.0517, 0.5742, 0.946], ["O", 0.8101, 0.5272, 0.4368], ["O", 0.9232, 0.0439, 0.9408], ["O", 0.824, 0.6794, 0.8253], ["O", 0.3034, 0.3069, 0.1384], ["Al", 0.175, 0.862, 0.318], ["O", 0.2092, 0.3735, 0.5519], ["O", 0.9368, 0.6136, 0.0087], ["O", 0.6487, 0.3806, 0.9726], ["Si", 0.9376, 0.2649, 0.589], ["O", 0.889, 0.1791, 0.4978], ["Si", 0.7851, 0.328, 0.7724], ["O", 0.0126, 0.5755, 0.8216], ["O", 0.742, 0.2215, 0.0842], ["Al", 0.2063, 0.2684, 0.4556], ["O", 0.0264, 0.5831, 0.4667], ["O", 0.0373, 0.2091, 0.8354], ["O", 0.891, 0.5895, 0.6333], ["Si", 0.4865, 0.9418, 0.7485], ["Si", 0.2001, 0.291, 0.2179], ["Si", 0.7658, 0.3158, 0.0002], ["Al", 0.8297, 0.5592, 0.0976], ["O", 0.7195, 0.7107, 0.3503], ["O", 0.9943, 0.2332, 0.0305], ["O", 0.4397, 0.4619, 0.2143], ["O", 0.7771, 0.9144, 0.3091], ["Si", 0.458, 0.5033, 0.7187], ["O", 0.4334, 0.789, 0.4856], ["O", 0.1423, 0.0776, 0.9668], ["Si", 0.9997, 0.8503, 0.4685], ["Si", 0.8115, 0.0251, 0.2464], ["O", 0.0827, 0.7785, 0.5541], ["O", 0.5677, 0.083, 0.0443], ["O", 0.634, 0.5229, 0.2909], ["O", 0.9483, 0.3937, 0.5487], ["Si", 0.3272, 0.0402, 0.4165], ["Si", 0.38, 0.168, 0.7986], ["O", 0.5067, 0.6966, 0.9278], ["O", 0.4229, 0.0597, 0.7066], ["O", 0.8383, 0.5662, 0.2314], ["O", 0.652, 0.3037, 0.742], ["O", 0.6912, 0.0955, 0.2296], ["Si", 0.552, 0.3085, 0.648], ["O", 0.2485, 0.2036, 0.7665], ["Si", 0.5102, 0.5735, 0.2521], ["O", 0.1285, 0.3896, 0.745], ["Si", 0.2476, 0.0484, 0.1931], ["O", 0.241, 0.3252, 0.336], ["O", 0.4463, 0.6244, 0.3521], ["Si", 0.5159, 0.3663, 0.9215], ["O", 0.2296, 0.8801, 0.94], ["O", 0.8538, 0.2646, 0.6855], ["O", 0.0592, 0.214, 0.6351], ["O", 0.085, 0.3661, 0.1787], ["O", 0.8142, 0.2745, 0.8897], ["Si", 0.7527, 0.831, 0.404], ["O", 0.5358, 0.8656, 0.0514], ["O", 0.5644, 0.2198, 0.5518], ["Si", 0.2626, 0.0129, 0.967], ["O", 0.3472, 0.0648, 0.8843], ["Si", 0.1329, 0.6522, 0.5299], ["O", 0.1672, 0.9416, 0.2047], ["O", 0.6425, 0.8782, 0.4634], ["O", 0.5097, 0.4603, 0.8321], ["O", 0.8668, 0.4069, 0.0623], ["O", 0.8668, 0.988, 0.1358], ["O", 0.0711, 0.4468, 0.9877], ["O", 0.4704, 0.6394, 0.7229], ["Si", 0.9787, 0.1072, 0.4283], ["Si", 0.0237, 0.138, 0.9415], ["Si", 0.3529, 0.7076, 0.4024], ["Si", 0.838, 0.7067, 0.9524], ["O", 0.8655, 0.8152, 0.4827], ["Al", 0.442, 0.1406, 0.5795], ["O", 0.4307, 0.2522, 0.6876], ["O", 0.2873, 0.7692, 0.3064], ["O", 0.3166, 0.1586, 0.4903], ["O", 0.8158, 0.4616, 0.7835], ["O", 0.2955, 0.6822, 0.8548], ["O", 0.5342, 0.2612, 0.1621], ["Si", 0.9195, 0.524, 0.5207], ["Si", 0.755, 0.5814, 0.3282], ["O", 0.167, 0.1594, 0.1952], ["O", 0.153, 0.5785, 0.6372], ["Si", 0.5233, 0.8873, 0.5179], ["O", 0.3461, 0.0661, 0.2934], ["O", 0.0419, 0.8167, 0.3533]]}, "run_times": ["r²SCAN and HSE06 on the channel's crystal in our DFT code (8 atoms): 8 s on 16 vCPUs (Intel Xeon).", "melt, quench and vibrations of the glass with PET-MAD, 6 runs (118 atoms): 2,426 to 2,746 s each on 4 vCPUs (AMD EPYC).", "r²SCAN relaxation of the glass in our DFT code, 6 runs (118 atoms): 82 to 181 s each on 16 vCPUs (AMD EPYC, Intel Xeon).", "levels of the glass in our DFT code, once with HSE06 and twice with dielectric-dependent PBE0, 6 runs (118 atoms): 219 to 574 s each on 16 vCPUs (AMD EPYC, Intel Xeon).", "melt and quench of the insulator on the channel with PET-MAD, 10 runs (289 atoms): 1,073 to 1,762 s each on 16 vCPUs (AMD EPYC).", "r²SCAN relaxation of the stack in our DFT code, 10 runs (385 atoms): 147 to 280 s each on 16 vCPUs (AMD EPYC)."]}